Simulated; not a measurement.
{"formula": "Ti4GeSi7", "space_group": "I2_12_12_1", "property": "relaxed structure and formation energy", "method": {"name": "r²SCAN", "program": "dft", "known_error": "On alloys and other crystals with few anions or none in our tests, it missed measured formation enthalpies by 0.05 eV per atom and volumes by 1.5% on average. Its competing phases and elements may have used one too. Put on one zero, their energies agreed within 0.13 meV per atom in nine of ten, but about one magnetic run in fifty ended in another state."}, "notes": ["A learned potential took the relaxation's first steps, and DFT finished it. No distortion of lower symmetry was looked for, except any that an order of spins or orbitals brings, so the crystal may be unstable against one.", "The hull is built from a list of measured and predicted phases of these elements, in the same method. Most of those were relaxed by a learned potential and then loosely by DFT, which in a few left the potential's cell as it was.", "In our tests the cohesive energies of 22 transition metals missed by 0.4 eV per atom on average, and a compound carries its elements' errors in proportion.", "The states at the Fermi level are averaged over about 0.1 eV.", "A label such as Ti1 counts that element's sites, in the structure's order.", "The formation energy is relative to ω-Ti (lower in r²SCAN than its usual form), diamond Ge and diamond Si.", "The TiSi₂ in the mixture lies 23 meV per atom below its usual form, which is in space group Fddd (COD 1532210).", "Our list of phases has no other structure of this formula, so none was compared."], "structure": {"cell": {"a": 8.28, "b": 8.553, "c": 9.618}, "sites": [["Ti", "4a", 0.2494, 0, 0.25], ["Ti", "4b", 0.25, 0.5006, 0], ["Ti", "4c", 0, 0.25, 0.3747], ["Ti", "4c", 0, 0.25, 0.8766], ["Ge", "4a", 0.5862, 0, 0.25], ["Si", "4a", 0.9164, 0, 0.25], ["Si", "8d", 0.0894, 0.0015, 0.0031], ["Si", "8d", 0.1624, 0.2509, 0.1257], ["Si", "8d", 0.1633, 0.2461, 0.6218]], "relaxed_in": "r²SCAN", "before_relaxation": {"source": "an ordered model of a disordered alloy, made by putting other elements into a structure from the Materials Project or the Crystallography Open Database and relaxing it with the learned potential PET-OMat", "space_group": "I2_12_12_1", "cell": {"a": 8.297, "b": 8.609, "c": 9.668}, "sites": [["Ti", "4a", 0.2497, 0, 0.25], ["Ti", "4b", 0.25, 0.5004, 0], ["Ti", "4c", 0, 0.25, 0.3749], ["Ti", "4c", 0, 0.25, 0.8767], ["Ge", "4a", 0.5874, 0, 0.25], ["Si", "4a", 0.9164, 0, 0.25], ["Si", "8d", 0.0894, 0.0017, 0.003], ["Si", "8d", 0.1619, 0.2506, 0.1257], ["Si", "8d", 0.1626, 0.246, 0.6217]]}}, "values": {"formation_energy_eV_per_atom": -0.498, "energy_above_hull_meV_per_atom": 45, "cohesive_energy_eV_per_atom": 5.11, "band_gap_eV": 0.0, "states_at_fermi_level_per_eV_per_atom": 0.36, "unenhanced_sommerfeld_coefficient_mJ_per_K2_per_mol_of_atoms": 0.85, "density_g_per_cm3": 4.49, "volume_Å3_per_atom": 14.19, "magnetic_order": "none", "dimensions_of_bonding": 3, "is_polar": false, "nearest_neighbours_Å": {"Si–Si": 2.51, "Ti–Si": 2.54, "Ti–Ge": 2.56}, "neighbours": {"Ti1": "9 Si at 2.54 to 2.78 Å, 1 Ge at 2.79 Å and 4 Ti (2 at 3.21 and 2 at 3.22 Å)", "Ti2": "8 Si at 2.56 to 2.81 Å, 2 Ge at 2.76 Å and 4 Ti at 3.21 Å", "Ti3": "10 Si at 2.55 to 2.79 Å and 4 Ti at 3.21 Å", "Ti4": "8 Si (2 at 2.56, 2 at 2.75 and 4 at 2.80 Å), 2 Ge at 2.56 Å and 4 Ti (2 at 3.21 and 2 at 3.22 Å)", "Ge": "5 Ti (2 at 2.56, 2 at 2.76 and 1 at 2.79 Å) and 5 Si (2 at 2.58, 1 at 2.73 and 2 at 2.84 Å)", "Si1": "4 Si (2 at 2.53 and 2 at 2.77 Å), 5 Ti (2 at 2.55, 1 at 2.76 and 2 at 2.77 Å) and 1 Ge at 2.73 Å", "Si2": "4 Si (2 at 2.51, 1 at 2.66 and 1 at 2.77 Å), 5 Ti at 2.56 to 2.81 Å and 1 Ge at 2.84 Å", "Si3": "5 Si at 2.51 to 2.82 Å and 5 Ti (2 at 2.56, 2 at 2.75 and 1 at 2.80 Å)", "Si4": "4 Si at 2.51 to 2.82 Å, 5 Ti at 2.54 to 2.80 Å and 1 Ge at 2.58 Å"}, "lowest_mixture_of_other_formulas": [{"formula": "TiSi2", "space_group": "Cmcm", "share_of_atoms": 0.75, "formation_energy_eV_per_atom": -0.547, "structure_is_from": "the Materials Project"}, {"formula": "TiSi", "space_group": "Pnma", "share_of_atoms": 0.167, "formation_energy_eV_per_atom": -0.796, "structure_is_from": "the Materials Project"}, {"formula": "Ge", "share_of_atoms": 0.083}], "energy_above_that_mixture_meV_per_atom": 45}, "notes_on_the_results": {"notes": ["No lower state came from starting with parallel spins."]}, "run_times": {"relaxation_and_ground_state": ["The learned potential PET-MAD, first guess at the structure, which DFT may not use (24 atoms): 13 s on 4 vCPUs (Intel Xeon).", "r²SCAN single point, 2 runs (24 atoms): 25 s (3×3×3 k-mesh, spin-polarised) and 26 s (108 k-points, light settings) on 4 vCPUs (AMD EPYC).", "r²SCAN single point, 3 runs (24 atoms): from 15 s (108 k-points, spin-polarised, light settings) to 19 s (288 k-points) on 16 vCPUs (AMD EPYC), summing to 52 s.", "r²SCAN relaxation, 2 runs (24 atoms): 19 s (5×5×5 k-mesh, 6 steps) and 29 s (288 k-points, 3 steps) on 16 vCPUs (AMD EPYC).", "r²SCAN single point with band energies (24 atoms, 5×5×5 k-mesh, bands at 153 k-points): 42 s on 16 vCPUs (AMD EPYC).", "Together these used 42 vCPU-minutes."]}}